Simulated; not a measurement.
{"formula": "Li3Ag5F8", "space_group": "R-3m", "property": "spin–orbit splittings at the band edges", "method": {"name": "r²SCAN with spin–orbit coupling", "program": "dft", "known_error": "In our tests on 11 semiconductors with no atom heavier than tellurium, r²SCAN's split-off energies were typically 5% under the measured ones (in Carrier and Wei, arXiv:cond-mat/0403409), while its gaps are usually too narrow, and its spin splittings have had only one test against measurement (Sakano et al., arXiv:1205.3005)."}, "notes": ["The bands, and so the gap, were made self-consistent with spin–orbit coupling, with no atom moved.", "The crystal has an inversion, which with time reversal keeps every level twofold, so no band's spins are split.", "The remaining notes are on the crystal's structure and ground state.", "r²SCAN puts Cu's and Ag's filled d levels too high, so such a compound's gap is typically 1 to 2 eV too narrow, and can close."], "structure": {"cell": {"a": 6.324, "c": 17.01}, "sites": [["Li", "9d", 0.5, 0, 0.5], ["Ag", "3a", 0, 0, 0], ["Ag", "3b", 0, 0, 0.5], ["Ag", "9e", 0.5, 0, 0], ["F", "6c", 0, 0, 0.2414], ["F", "18h", 0.1459, 0.8541, 0.1025]], "relaxed_in": "r²SCAN", "starting_structure": "a calculated one from the Alexandria database"}, "values": {"r²SCAN_gap_without_the_coupling_eV": 0.12, "r²SCAN_gap_with_the_coupling_eV": 0.12, "valence_top_at": "Γ", "conduction_bottom_at": "Γ", "valence_spin_splitting_meV": 0, "valence_spin_splitting_coefficient_α_eV_Å": 0, "conduction_spin_splitting_meV": 0, "conduction_spin_splitting_coefficient_α_eV_Å": 0}, "ground_state": {"method": "r²SCAN", "program": "dft", "energy_above_hull_meV_per_atom": 71, "magnetic_order": "none"}, "notes_on_the_results": {"notes": ["Without the coupling, neither edge is a threefold level that lies clear of the other bands, so no split-off energy is given."]}, "run_times": {"this_property": ["r²SCAN+SOC single point with band energies (16 atoms, 108 k-points, with a search for the band edges over many further k-points): 17 s on 16 vCPUs (Intel Xeon)."]}}